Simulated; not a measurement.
{"series": "Guests put into the same voids of amorphous Ni₅₅W₄₅, in which only the guest changes", "guest": "Ti", "host": "amorphous Ni₅₅W₄₅", "what": "One extra Ti atom, put in turn into each cell's roomiest void and the roomiest that lies 4.5 Å or more from that, and the lowest way that was found out of the place in which it comes to rest. That can be the site of a host atom, which it has pushed away. These are single hops, often uphill or with neighbours moving too, and not a path across the film.", "method": "Plane-wave PAW DFT in our DFT code, in neutral cells at the host's own lattice, with a Gaussian smearing of 0.1 eV and no vibrational terms. r²SCAN relaxed the atoms to about 0.025 eV/Å, and ran climbing-image elastic bands to 0.06, at the one k-point (¼, ¼, ¼) and without the program's default test that a top has only one unstable direction. Its energies are single points with a search for lower electronic states, on a shifted 2×2×2 mesh, with a smooth cutoff centred on 510 eV, and are extrapolated to no smearing. PBEsol and RPBE have the same structures, scaled to the host's volume in that functional, with no relaxation or search of their own, so a very low barrier can come out negative. They start from r²SCAN's state, or for a foreign guest from V to Ni afresh, with a moment on it.", "search": "The learned potential PET-MAD-S 1.6 let the guest fall, up to six times, to any lower state that it found within 2 Å or behind a barrier under 0.3 eV. It then pulled it in up to 16 directions until it rested in a well 2 Å or more away, and relaxed up to six of those paths. r²SCAN ran up to four of the lowest. From r²SCAN's start, another learned potential then made bands to up to 32 points around the guest, and r²SCAN ran up to three of the lowest. Where r²SCAN met a lower start, both searches proposed again from there, for up to six rounds in all. r²SCAN's lowest band from the last start that moves the guest 1.8 Å or more is given, with any that ends in a well preferred. In 1 of the voids a like guest's result pointed to a much lower path or site, so its path, or its whole structure with this guest in its place, was tried too, with more rounds from any lower start. ", "definitions": "The solution energy is the cell's with the guest, less the host's and that of an atom of the guest's element. Where the host relaxed to a lower state once the guest was taken out, that state is the reference (host_settled_by_eV). The barrier is the path's top over its start, and the top over the element is the sum of those two. Any settling of the glass along the path counts in its top and end. An element's reference is its crystal, relaxed in each functional: hexagonal close-packed Ti. A rate is (kT/h) exp(−barrier/kT), with that prefactor assumed, for a guest that is already at the start. It ignores the hop back, and so is no rate of diffusion. Neighbours lie within 0.45 Å of the sum of the two covalent radii. Charges and volumes are Bader's, and are null where the program warned of unstable basins at or beside the guest, and for Be, whose charges proved erratic. Moments are Hirshfeld's, and in a host that is otherwise no magnet a small one on the cell alone may be an artefact. atoms_near lists those within 3.6 Å of the guest, by their x, y and z from it in Å. band is at the one k-point, and gives each image's distance of the guest from its start in Å, and its energy in eV. Of the other bands, an unfinished one was usually stopped as too high, so its top is no saddle, and one to no well ends under 0.05 eV below its top. band's_warnings are the program's own codes. estimated_change_at_a_relaxed_volume_eV comes from the pressures and the bulk modulus, and isn't included in any value.", "lab_check": "This missed its check. In 16 scored cases in glasses of metals alone, the main method's mean barrier was on average 48% from the measured activation energy of diffusion (Hahn et al., 1987; Dörner and Mehrer, 1991; Sharma et al., 1994; Faupel et al., 2003; Rigoni et al., 2024), and too low in all, where our mark was 20%. So these single hops' barriers and rates shouldn't be taken for those of long-range diffusion. Changes between guests in one glass were off by a mean of 0.18 eV, or 65% of their measured size, and 8 of the 8 over 0.3 eV had the right sign. Ag's mean barrier in CuZr was 32% over a doubtful measurement that we had set aside beforehand. No solution energy was checked.", "known_errors": "Sites differ, so in nitrides and carbides a case's mean solution energy has a standard error of about 0.24 eV (34% of its typical size), and its mean barrier one of 0.23 eV (18%). In other hosts those are 0.16 eV (26%) and 0.18 eV (16%). A missed path leaves a barrier too high, and a missed site leaves a solution energy too high and usually its barrier too low. A settling of the glass that no run exposed counts as binding, and leaves a solution energy too low. The later rounds of the search lowered the first round's top by over 0.1 eV in 161 of 791 voids. In 5% of hops the motion across the top is chiefly the host's, so the barrier of the guest's own step may differ. In 15 cases, a search twice as hard from another seed moved 90 solution energies by a mean of 0.24 eV (31% of their mean size): 22 down and 14 up by over 0.1 eV, and at worst by 2.0. It moved 88 barriers by a mean of 0.29 eV (22% of their mean size): 22 down and 24 up by over 0.1 eV, and at worst by 2.5. It moved those 15 cases' mean barriers by a mean of 0.16 eV (12% of their mean size). Going from the one k-point to the mesh moved 1309 barriers of voids and vacancies by a mean of 0.05 eV (5% of their mean size), and a 3×3×3 mesh then moved 16 voids' barriers by a mean of 0.02 eV (1% of their mean size). VASP's r²SCAN, on the same structures, differed from 23 barriers by a mean of 0.005 eV (0.5% of their mean size). The test of a top's order left 13 voids' barriers unchanged, 12 of them in metallic glasses. Three more, in trial cells of nitrides, gave no comparison, as the repeat found a lower start. No larger cell was tried.", "the_host": {"cells": "3 periodic cells with no surface, chosen from four or five for a low energy and no strong Bragg peak, though so small a cell can be partly ordered or demixed. Learned potentials quenched them from the melt (NEP89, under 1 GPa, at about 2 and 30 K/ps; PET-MAD-S 1.6 at about 60 K/ps). The learned PET-MAD-S 1.6 annealed each briefly and kept whichever of 520 or more local disturbances, swaps of unlike atoms among them, lowered it, and r²SCAN relaxed it to about zero stress. Such a glass can still settle further, and a deposited film can be more porous, less pure or crystalline.", "atoms_in_a_cell": {"Ni": 55, "W": 45}, "in_r²SCAN_without_spin": {"density_g_cm3": 14.75, "one_cell's_rough_bulk_modulus_GPa": 280, "states_at_the_Fermi_level_per_eV_and_atom": 0.85, "mean_Bader_charges_e": {"Ni": -0.38, "W": 0.46}}}, "over_the_voids": {"solution_energy_eV": {"count": 6, "mean": {"r²SCAN": -0.58, "PBEsol": -0.6, "RPBE": -0.53}, "r²SCAN's_range": [-1.38, 0.94], "r²SCAN's_standard_error": 0.37, "methods'_agreement_beyond_0.05_eV": {"on_each_member's_sign": {"agree": 5, "disagree": 0, "too_close_to_tell": 1}, "on_each_pair's_order": {"agree": 14, "disagree": 0, "too_close_to_tell": 1}}}, "barrier_eV": {"count": 6, "mean": {"r²SCAN": 2.48, "PBEsol": 2.52, "RPBE": 2.35}, "r²SCAN's_range": [1.01, 3.67], "r²SCAN's_standard_error": 0.38, "methods'_agreement_beyond_0.05_eV": {"on_each_member's_sign": {"agree": 6, "disagree": 0}, "on_each_pair's_order": {"agree": 14, "disagree": 0, "too_close_to_tell": 1}}}, "top_over_the_element_eV": {"count": 6, "mean": {"r²SCAN": 1.89, "PBEsol": 1.92, "RPBE": 1.82}, "r²SCAN's_range": [1.11, 2.29], "r²SCAN's_standard_error": 0.19, "methods'_agreement_beyond_0.05_eV": {"on_each_member's_sign": {"agree": 6, "disagree": 0}, "on_each_pair's_order": {"agree": 12, "disagree": 1, "too_close_to_tell": 2}}}}, "voids": [{"cell": 1, "took_the_site_of_a_host_atom": "Ni", "solution_energy_eV": {"r²SCAN": -1.38, "PBEsol": -1.45, "RPBE": -1.21}, "barrier_eV": {"r²SCAN": 2.49, "PBEsol": 2.53, "RPBE": 2.38}, "top_over_the_element_eV": {"r²SCAN": 1.11, "PBEsol": 1.09, "RPBE": 1.17}, "end_over_start_eV": {"r²SCAN": 0.32, "PBEsol": 0.37, "RPBE": 0.27}, "log10_of_the_hop's_rate_per_s": {"100 °C": {"r²SCAN": -20.8, "PBEsol": -21.3, "RPBE": -19.3, "spread": 2.0}, "400 °C": {"r²SCAN": -5.5, "PBEsol": -5.8, "RPBE": -4.7, "spread": 1.1}}, "in_r²SCAN": {"start's_distance_from_the_void_Å": 1.9, "at_the_start": {"neighbours": {"Ni": {"count": 7, "shortest_Å": 2.56, "mean_Å": 2.77}, "W": {"count": 9, "shortest_Å": 2.64, "mean_Å": 3.07}}, "charge_e": 1.34, "volume_Å³": 9.8, "moment_μB": 0.0, "atoms_near": "Ni 1.99 -0.57 -1.51; W 0.17 0.13 2.63; Ni 0.01 2.30 1.33; W -2.57 -0.66 -0.44; W 2.34 1.31 0.35; W -0.34 -1.05 -2.47; Ni -1.94 1.75 -0.96; Ni -1.71 -1.33 1.78; Ni -1.00 -2.62 -0.25; Ni 0.57 -2.17 1.73; Ni 0.29 2.77 -0.89; W -2.29 1.41 1.57; W 1.43 -2.83 -0.48; W 1.77 1.60 -2.43; W -0.70 1.58 -3.11"}, "host_atoms_displaced_over_1_Å_at_the_start": {"Ni": 4}, "rise_in_the_cell's_pressure_on_insertion_GPa": 2.79, "estimated_change_at_a_relaxed_volume_eV": {"solution_energy": -0.12, "barrier": -0.08}, "at_the_top": {"neighbours": {"Ni": {"count": 7, "shortest_Å": 2.23, "mean_Å": 2.52}, "W": {"count": 6, "shortest_Å": 2.83, "mean_Å": 3.0}}, "charge_e": 1.37, "volume_Å³": 9.2, "moment_μB": 0.0}, "moving_most_across_the_top": "W, 5.4 Å from the guest", "at_the_end": {"neighbours": {"Ni": {"count": 9, "shortest_Å": 2.4, "mean_Å": 2.55}, "W": {"count": 4, "shortest_Å": 2.89, "mean_Å": 3.06}}, "charge_e": 1.45, "volume_Å³": 9.3, "moment_μB": 0.0}, "jump_Å": 3.09, "neighbours_left_behind": 11, "other_atoms_that_moved_over_1_Å": ["W 2.8", "Ni 2.7", "W 2.5"], "band": [[0.0, 0.0], [0.2, 0.44], [0.5, 1.52], [0.7, 1.66], [1.1, 2.06], [1.4, 2.31], [1.7, 2.65], [1.8, 2.24], [2.2, 1.3], [2.8, 0.63], [3.1, 0.41]], "other_bands'_tops_eV": ["4.27 (unfinished)"], "moved_with_spin": false, "rise_in_the_cell's_pressure_from_start_to_top_GPa": 0.83}}, {"cell": 1, "took_the_site_of_a_host_atom": "W", "solution_energy_eV": {"r²SCAN": 0.05, "PBEsol": -0.01, "RPBE": 0.04}, "barrier_eV": {"r²SCAN": 2.11, "PBEsol": 2.21, "RPBE": 2.15}, "top_over_the_element_eV": {"r²SCAN": 2.16, "PBEsol": 2.2, "RPBE": 2.19}, "end_over_start_eV": {"r²SCAN": 1.8, "PBEsol": 1.92, "RPBE": 1.86}, "log10_of_the_hop's_rate_per_s": {"100 °C": {"r²SCAN": -15.7, "PBEsol": -17.0, "RPBE": -16.2, "spread": 1.3}, "400 °C": {"r²SCAN": -2.7, "PBEsol": -3.4, "RPBE": -3.0, "spread": 0.7}}, "in_r²SCAN": {"start's_distance_from_the_void_Å": 2.1, "at_the_start": {"neighbours": {"Ni": {"count": 5, "shortest_Å": 2.45, "mean_Å": 2.78}, "W": {"count": 8, "shortest_Å": 2.63, "mean_Å": 2.82}}, "charge_e": 1.23, "volume_Å³": 9.8, "moment_μB": 0.0, "atoms_near": "Ni -1.63 0.99 -1.54; W -2.32 -1.18 -0.36; Ni 1.67 0.00 2.08; W 0.21 -2.17 1.59; W 2.26 1.49 -0.08; W 2.39 -1.35 -0.20; W 0.22 2.02 1.92; Ni -0.04 2.82 -0.42; W -2.34 1.19 1.21; Ni -0.34 -0.67 -2.87; Ni -0.65 -0.16 2.89; W 0.67 1.62 -2.40; W -0.15 -2.68 -1.51"}, "host_atoms_displaced_over_1_Å_at_the_start": {"Ni": 2, "W": 2}, "rise_in_the_cell's_pressure_on_insertion_GPa": 3.45, "estimated_change_at_a_relaxed_volume_eV": {"solution_energy": -0.18, "barrier": -0.14}, "at_the_top": {"neighbours": {"Ni": {"count": 5, "shortest_Å": 2.34, "mean_Å": 2.61}, "W": {"count": 6, "shortest_Å": 2.5, "mean_Å": 2.95}}, "charge_e": 1.29, "volume_Å³": 10.2, "moment_μB": 0.0, "cell's_moment_μB": 0.8, "atoms_near": "Ni 0.13 1.64 -1.66; Ni 1.75 -1.39 0.86; Ni -0.73 -1.60 1.71; W -2.49 -0.24 0.12; W 2.12 1.70 0.66; Ni 0.97 0.00 2.65; W 2.41 0.10 -1.48; W -1.60 2.35 0.37; Ni -1.51 -0.50 -2.60; W -1.36 0.76 2.94; W 0.11 -3.35 0.17; Ni -2.38 1.60 -1.87; Ni 0.62 3.45 0.03"}, "moving_most_across_the_top": "the guest", "at_the_end": {"neighbours": {"Ni": {"count": 5, "shortest_Å": 2.36, "mean_Å": 2.51}, "W": {"count": 6, "shortest_Å": 2.62, "mean_Å": 2.82}}, "charge_e": 1.27, "volume_Å³": 9.7, "moment_μB": 0.0}, "jump_Å": 2.57, "neighbours_left_behind": 7, "other_atoms_that_moved_over_1_Å": ["W 2.5", "Ni 1.9"], "band": [[0.0, 0.0], [0.1, 0.1], [0.1, 0.31], [0.2, 0.75], [0.3, 1.19], [0.5, 1.45], [0.9, 1.65], [1.3, 1.93], [1.9, 2.17], [2.4, 2.01], [2.6, 1.9]], "other_bands'_tops_eV": ["3.62", "5.77 (unfinished)", "5.77 (unfinished)"], "moved_with_spin": false, "rise_in_the_cell's_pressure_from_start_to_top_GPa": 1.17}}, {"cell": 2, "took_the_site_of_a_host_atom": "Ni", "solution_energy_eV": {"r²SCAN": -1.38, "PBEsol": -1.43, "RPBE": -1.26}, "barrier_eV": {"r²SCAN": 3.67, "PBEsol": 3.77, "RPBE": 3.43}, "top_over_the_element_eV": {"r²SCAN": 2.29, "PBEsol": 2.34, "RPBE": 2.17}, "end_over_start_eV": {"r²SCAN": 3.29, "PBEsol": 3.43, "RPBE": 3.14}, "log10_of_the_hop's_rate_per_s": {"100 °C": {"r²SCAN": -36.7, "PBEsol": -38.0, "RPBE": -33.4, "spread": 4.6}, "400 °C": {"r²SCAN": -14.3, "PBEsol": -15.1, "RPBE": -12.5, "spread": 2.6}}, "in_r²SCAN": {"start's_distance_from_the_void_Å": 1.3, "at_the_start": {"neighbours": {"Ni": {"count": 6, "shortest_Å": 2.35, "mean_Å": 2.64}, "W": {"count": 8, "shortest_Å": 2.67, "mean_Å": 2.9}}, "charge_e": 1.34, "volume_Å³": 9.2, "moment_μB": 0.0, "atoms_near": "Ni -1.66 0.12 1.66; Ni -1.70 -1.92 -0.12; Ni -2.46 0.31 -0.66; Ni -0.81 1.81 -1.71; W 0.54 1.54 2.11; W 1.46 0.48 -2.19; W 2.48 -1.11 0.20; Ni 0.51 -2.57 0.78; W -1.06 -0.58 -2.50; Ni 2.70 1.36 0.24; W -1.60 2.52 0.55; W 0.50 -2.49 -1.67; W 0.89 -1.09 2.79; W 1.02 2.97 -0.28"}, "host_atoms_displaced_over_1_Å_at_the_start": {"Ni": 1}, "rise_in_the_cell's_pressure_on_insertion_GPa": 2.63, "estimated_change_at_a_relaxed_volume_eV": {"solution_energy": -0.1, "barrier": -0.17}, "at_the_top": {"neighbours": {"Ni": {"count": 5, "shortest_Å": 2.37, "mean_Å": 2.77}, "W": {"count": 8, "shortest_Å": 2.49, "mean_Å": 2.84}}, "charge_e": 1.22, "volume_Å³": 9.6, "moment_μB": 0.0}, "moving_most_across_the_top": "W, 2.6 Å from the guest", "at_the_end": {"neighbours": {"Ni": {"count": 5, "shortest_Å": 2.33, "mean_Å": 2.55}, "W": {"count": 7, "shortest_Å": 2.48, "mean_Å": 2.82}}, "charge_e": 1.19, "volume_Å³": 9.1, "moment_μB": 0.0}, "jump_Å": 2.61, "neighbours_left_behind": 8, "other_atoms_that_moved_over_1_Å": ["W 2.1", "W 1.5", "Ni 1.4"], "band": [[0.0, 0.0], [0.1, 0.08], [0.1, 0.41], [0.3, 1.0], [0.8, 1.79], [1.2, 2.48], [1.6, 3.39], [1.8, 3.62], [2.1, 3.51], [2.4, 3.23], [2.6, 3.18]], "other_bands'_tops_eV": ["3.94 (unfinished)", "4.93 (unfinished)"], "moved_with_spin": false, "rise_in_the_cell's_pressure_from_start_to_top_GPa": 1.66}}, {"cell": 2, "took_the_site_of_a_host_atom": "W", "doubts": ["Some of these results are doubtful; see the notes after them."], "solution_energy_eV": {"r²SCAN": -0.94, "PBEsol": -0.92, "RPBE": -1.0}, "barrier_eV": {"r²SCAN": 3.21, "PBEsol": 3.26, "RPBE": 2.96}, "top_over_the_element_eV": {"r²SCAN": 2.26, "PBEsol": 2.34, "RPBE": 1.96}, "end_over_start_eV": {"r²SCAN": 3.17, "PBEsol": 3.26, "RPBE": 2.96}, "log10_of_the_hop's_rate_per_s": {"100 °C": {"r²SCAN": -30.5, "PBEsol": -31.2, "RPBE": -27.1, "spread": 4.1}, "400 °C": {"r²SCAN": -10.9, "PBEsol": -11.3, "RPBE": -9.0, "spread": 2.3}}, "in_r²SCAN": {"start's_distance_from_the_void_Å": 2.2, "at_the_start": {"neighbours": {"Ni": {"count": 10, "shortest_Å": 2.42, "mean_Å": 2.65}, "W": {"count": 4, "shortest_Å": 2.8, "mean_Å": 3.06}}, "charge_e": 1.43, "volume_Å³": 9.5, "moment_μB": 0.0, "atoms_near": "Ni 0.59 0.33 -2.32; Ni -0.86 -0.84 2.15; Ni -0.09 2.30 -0.88; Ni -2.46 -0.46 0.37; Ni 2.07 0.05 1.46; Ni -1.06 -2.51 0.22; Ni 1.33 -2.26 0.83; W 0.51 -2.17 -1.71; W 0.76 2.31 1.48; Ni -1.79 -0.89 -2.03; Ni 2.33 1.58 -0.45; Ni 2.54 -0.93 -0.94; W -2.01 2.45 0.83; W -2.49 1.42 -1.64; Ni -1.18 1.61 2.99"}, "host_atoms_displaced_over_1_Å_at_the_start": {"Ni": 3, "W": 2}, "rise_in_the_cell's_pressure_on_insertion_GPa": 3.26, "estimated_change_at_a_relaxed_volume_eV": {"solution_energy": -0.16, "barrier": -0.2}, "at_the_top": {"neighbours": {"Ni": {"count": 7, "shortest_Å": 2.39, "mean_Å": 2.66}, "W": {"count": 8, "shortest_Å": 2.64, "mean_Å": 3.25}}, "charge_e": 1.42, "volume_Å³": 10.4, "moment_μB": 0.0, "atoms_near": "Ni -1.95 0.06 -1.38; Ni -0.45 -2.02 -1.46; Ni -0.69 2.00 1.39; Ni -2.08 -0.32 1.54; Ni 2.58 0.49 -0.20; W 1.84 -1.02 1.59; Ni 1.96 -1.79 -0.90; W 1.25 2.68 -0.24; Ni -0.49 -2.17 2.13; W -0.08 0.24 3.09; W 1.89 1.65 2.12; W -2.35 -2.40 0.36; W -3.06 1.55 0.71; W -1.47 3.08 -0.85; W 0.50 -3.55 0.21"}, "moving_most_across_the_top": "Ni, 2.6 Å from the guest", "at_the_end": {"neighbours": {"Ni": {"count": 7, "shortest_Å": 2.45, "mean_Å": 2.7}, "W": {"count": 7, "shortest_Å": 2.59, "mean_Å": 3.05}}, "charge_e": 1.39, "volume_Å³": 10.3, "moment_μB": 0.0}, "jump_Å": 2.02, "neighbours_left_behind": 8, "other_atoms_that_moved_over_1_Å": ["Ni 2.6", "W 1.1"], "band": [[0.0, 0.0], [0.3, 0.22], [0.8, 1.17], [1.2, 2.61], [1.7, 3.13], [1.8, 3.23], [1.9, 3.14], [1.9, 3.06], [2.0, 3.14], [2.0, 3.14], [2.0, 3.14]], "band's_warnings": ["neb_end_point"], "other_bands'_tops_eV": ["3.83", "4.07", "4.05 (unfinished)", "4.06 (unfinished)", "4.12 (unfinished)"], "moved_with_spin": false, "rise_in_the_cell's_pressure_from_start_to_top_GPa": 1.69}, "notes_on_the_results": {"doubts": ["The end lies under 0.05 eV below the top, on the band or in the single points, so the guest may fall straight back."]}}, {"cell": 3, "took_the_site_of_a_host_atom": "Ni", "solution_energy_eV": {"r²SCAN": 0.94, "PBEsol": 0.9, "RPBE": 0.86}, "barrier_eV": {"r²SCAN": 1.01, "PBEsol": 1.02, "RPBE": 0.96}, "top_over_the_element_eV": {"r²SCAN": 1.95, "PBEsol": 1.92, "RPBE": 1.82}, "end_over_start_eV": {"r²SCAN": 0.26, "PBEsol": 0.27, "RPBE": 0.23}, "log10_of_the_hop's_rate_per_s": {"100 °C": {"r²SCAN": -0.8, "PBEsol": -0.9, "RPBE": -0.1, "spread": 0.8}, "400 °C": {"r²SCAN": 5.6, "PBEsol": 5.5, "RPBE": 6.0, "spread": 0.5}}, "host_settled_by_eV": {"r²SCAN": 0.02}, "in_r²SCAN": {"start's_distance_from_the_void_Å": 1.5, "at_the_start": {"neighbours": {"Ni": {"count": 8, "shortest_Å": 2.38, "mean_Å": 2.68}, "W": {"count": 8, "shortest_Å": 2.55, "mean_Å": 3.05}}, "charge_e": 1.36, "volume_Å³": 9.1, "moment_μB": 0.0, "atoms_near": "Ni -0.32 -0.76 2.23; Ni -1.49 -1.67 -0.84; Ni -0.29 0.86 -2.31; Ni -2.28 0.11 1.07; W 2.14 0.14 1.38; Ni 1.17 2.35 0.45; W 0.77 -1.18 -2.27; W -1.31 2.46 -0.42; Ni -2.37 0.49 -1.50; W -0.57 1.56 2.49; Ni 1.35 -2.23 1.52; W 2.59 0.90 -1.31; Ni 2.64 -1.61 -0.57; W 0.59 -3.24 -0.68; W -1.44 -2.71 1.39; W 0.85 2.80 -2.07"}, "host_atoms_displaced_over_1_Å_at_the_start": {"Ni": 1}, "rise_in_the_cell's_pressure_on_insertion_GPa": 3.78, "estimated_change_at_a_relaxed_volume_eV": {"solution_energy": -0.21, "barrier": -0.02}, "at_the_top": {"neighbours": {"Ni": {"count": 7, "shortest_Å": 2.2, "mean_Å": 2.5}, "W": {"count": 6, "shortest_Å": 2.47, "mean_Å": 2.9}}, "charge_e": 1.22, "volume_Å³": 8.6, "moment_μB": 0.0, "atoms_near": "Ni -0.81 1.57 -1.31; Ni -0.80 -0.02 2.12; Ni -1.75 -0.81 -1.23; Ni 1.07 -1.38 1.50; Ni 2.20 -0.77 -0.79; W 1.76 1.22 1.23; W 0.37 -0.09 -2.60; Ni -2.61 0.73 0.46; W 0.23 -2.67 -0.99; W -2.16 -1.82 1.14; W 2.11 1.86 -1.47; Ni 0.51 3.18 0.18; W -1.33 2.23 1.93"}, "moving_most_across_the_top": "Ni, 2.2 Å from the guest", "at_the_end": {"neighbours": {"Ni": {"count": 6, "shortest_Å": 2.37, "mean_Å": 2.69}, "W": {"count": 7, "shortest_Å": 2.66, "mean_Å": 2.79}}, "charge_e": 1.29, "volume_Å³": 9.2, "moment_μB": 0.0}, "jump_Å": 3.17, "neighbours_left_behind": 10, "other_atoms_that_moved_over_1_Å": ["Ni 2.4", "Ni 2.3", "Ni 1.7", "W 1.0"], "band": [[0.0, 0.0], [0.2, 0.16], [1.1], [1.6, 0.75], [2.0, 0.51], [2.1, 0.29], [2.3, 0.71], [2.5, 1.01], [2.8, 0.67], [3.1, 0.34], [3.2, 0.25]], "other_bands'_tops_eV": ["1.12", "1.12", "1.12", "1.64", "1.64 (unfinished)"], "moved_with_spin": false, "rise_in_the_cell's_pressure_from_start_to_top_GPa": 0.15}}, {"cell": 3, "took_the_site_of_a_host_atom": "Ni", "solution_energy_eV": {"r²SCAN": -0.79, "PBEsol": -0.69, "RPBE": -0.62}, "barrier_eV": {"r²SCAN": 2.37, "PBEsol": 2.32, "RPBE": 2.2}, "top_over_the_element_eV": {"r²SCAN": 1.58, "PBEsol": 1.63, "RPBE": 1.57}, "end_over_start_eV": {"r²SCAN": 1.75, "PBEsol": 1.74, "RPBE": 1.66}, "log10_of_the_hop's_rate_per_s": {"100 °C": {"r²SCAN": -19.1, "PBEsol": -18.5, "RPBE": -16.8, "spread": 2.3}, "400 °C": {"r²SCAN": -4.6, "PBEsol": -4.2, "RPBE": -3.3, "spread": 1.3}}, "in_r²SCAN": {"start's_distance_from_the_void_Å": 1.6, "at_the_start": {"neighbours": {"Ni": {"count": 9, "shortest_Å": 2.44, "mean_Å": 2.69}, "W": {"count": 6, "shortest_Å": 2.83, "mean_Å": 2.96}}, "charge_e": 1.43, "volume_Å³": 9.4, "moment_μB": 0.0, "atoms_near": "Ni -1.75 1.57 -0.66; Ni 0.55 1.88 -1.61; Ni 0.08 -1.84 -1.83; Ni 0.09 0.51 2.55; Ni 2.17 0.44 1.48; Ni -1.10 0.07 -2.43; W -2.30 -1.52 -0.63; Ni 1.46 0.03 -2.45; Ni -0.01 -2.85 0.30; W 0.99 -1.73 2.08; W 0.53 2.74 0.75; W 2.42 -1.50 -0.59; Ni -1.92 1.41 1.72; W -1.87 -1.21 2.05; W 2.99 1.09 -0.71"}, "host_atoms_displaced_over_1_Å_at_the_start": {"Ni": 2}, "rise_in_the_cell's_pressure_on_insertion_GPa": 3.32, "estimated_change_at_a_relaxed_volume_eV": {"solution_energy": -0.16, "barrier": -0.05}, "at_the_top": {"neighbours": {"Ni": {"count": 6, "shortest_Å": 2.19, "mean_Å": 2.56}, "W": {"count": 6, "shortest_Å": 2.51, "mean_Å": 2.88}}, "charge_e": 1.13, "volume_Å³": 9.0, "moment_μB": 0.0, "atoms_near": "Ni 1.51 0.32 -1.56; Ni -1.26 1.67 0.82; Ni 1.29 0.56 1.76; Ni -0.91 1.42 -1.61; W -1.29 -1.63 1.40; W 1.78 -1.76 0.65; W -1.33 -1.74 -1.56; W -2.90 0.24 -0.46; W 1.42 2.58 -0.39; Ni 3.11 0.39 0.35; Ni -0.86 0.67 2.99; Ni -0.09 0.00 -3.41; Ni 1.07 -1.92 -2.63; Ni 0.68 -1.46 3.06; W 0.61 2.81 2.13"}, "moving_most_across_the_top": "the guest", "at_the_end": {"neighbours": {"Ni": {"count": 6, "shortest_Å": 2.19, "mean_Å": 2.57}, "W": {"count": 8, "shortest_Å": 2.54, "mean_Å": 2.93}}, "charge_e": 1.3, "volume_Å³": 8.8, "moment_μB": 0.0}, "jump_Å": 2.38, "neighbours_left_behind": 7, "other_atoms_that_moved_over_1_Å": ["Ni 2.2", "Ni 1.6", "Ni 1.6"], "band": [[0.0, 0.0], [0.3, 0.32], [0.6, 0.88], [0.8, 1.5], [1.1, 2.04], [1.4, 2.44], [1.8, 2.27], [1.9, 2.18], [2.1, 2.08], [2.3, 1.89], [2.4, 1.87]], "other_bands'_tops_eV": ["3.02 (unfinished)", "3.77 (unfinished)"], "moved_with_spin": false, "rise_in_the_cell's_pressure_from_start_to_top_GPa": 0.45}}], "run_times": ["a search for paths on the learned potential PET-MAD-S 1.6 (101 atoms): 3,132 s on 16 vCPUs (AMD EPYC).", "r²SCAN relaxations and elastic bands in our DFT code, for a guest in a void, 14 runs (101 atoms): 28 to 118 s each on one H100.", "searches for saddles and their ends with a learned potential, and not DFT, 6 runs (101 atoms): 6 to 114 s each on one shared H100.", "searches for lower electronic states, and single points in r²SCAN, PBEsol and RPBE, in our DFT code, 8 runs (100 to 101 atoms): 43 to 146 s each on one H100.", "a search for paths on the learned potential PET-MAD-S 1.6 (101 atoms): 2,701 s on 4 vCPUs (AMD EPYC).", "r²SCAN relaxation of an element's crystal in our DFT code (2 atoms): 12 s on 8 vCPUs (AMD EPYC).", "PBEsol relaxation of an element's crystal in our DFT code (2 atoms): 8 s on 8 vCPUs (AMD EPYC).", "RPBE relaxation of an element's crystal in our DFT code (2 atoms): 8 s on 8 vCPUs (AMD EPYC).", "searches for lower electronic states, and single points in r²SCAN, PBEsol and RPBE, in our DFT code, 2 runs (100 atoms): 46 to 49 s each on one H200."]}